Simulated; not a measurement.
{"formula": "Co2OF3", "space_group": "Cmcm", "property": "Bader charges", "method": {"name": "r²SCAN+U (U = 2.3 eV on Co), with Bader's analysis of the density", "program": "our DFT code", "known_error": "In our tests on over 100 crystals, our DFT code's and VASP's mean charges of an element differed by 0.01 e in the median, and by about 0.3 e at most, in perchlorates, where our DFT code's match a calculation with all the electrons."}, "notes": ["Sites are numbered by element in the order of the structure's list, and are given only where an element's atoms differ by 0.05 e or more.", "A Bader charge is not an oxidation state: in a salt it's usually smaller, and in an alloy it also counts how the atoms share the space.", "Our own script averages the atoms' charges, and gives any maximum of the density on a bond between two like atoms of a non-metal or metalloid to those atoms.", "The remaining notes are on the crystal's structure and ground state.", "In our tests on five chlorides and bromides, the gap in r²SCAN with a U was up to 1.5 eV too narrow. We have tested no fluoride, whose gap may be several eV too narrow.", "r²SCAN+U can choose the wrong magnetic order, or give one to a crystal that really has none."], "values": {"mean_charges_e": {"Co": 1.67, "O": -1.05, "F": -0.76}, "charges_of_unlike_sites_e": {"Co1": 1.55, "Co2": 1.55, "Co3": 1.79}, "mean_basin_volumes_Å3": {"Co": 8.5, "O": 12.8, "F": 12.2}}, "structure": {"cell": {"a": 6.737, "b": 6.333, "c": 12.459}, "sites": [["Co", "4a", 0, 0, 0], ["Co", "4c", 0, -0.0007, 0.25], ["Co", "8f", 0, 0.4639, 0.1247], ["O", "8f", 0, 0.1899, 0.1241], ["F", "8e", 0.3061, 0, 0], ["F", "8f", 0, 0.2229, 0.6265], ["F", "8g", 0.1936, 0.4915, 0.25]], "relaxed_in": "r²SCAN+U (U = 2.3 eV on Co)", "starting_structure": "a calculated one from the Materials Project"}, "ground_state": {"method": "r²SCAN+U", "program": "our DFT code", "energy_above_hull_meV_per_atom": 62, "magnetic_order": "ferrimagnetic", "kind_of_order_is_decided_in_this_method": false}, "run_times": {"this_property": ["Our DFT code, r²SCAN+U single point with Bader charges (24 atoms, 144 k-points, spin-polarised): 2.9 min on 16 vCPUs (Intel Xeon)."]}}